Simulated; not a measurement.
{"formula": "CuC2N8·H2O", "space_group": "C2/c", "property": "orbital make-up of the electronic states", "method": {"name": "r²SCAN, with Löwdin's projections of the states", "program": "our DFT code", "known_error": "In our tests on 61 crystals, our DFT code and VASP agreed within 0.05 eV on a centre and 1 point on a share nine times in ten, but another choice of orbitals often changes a share by 10 to 60% of itself, and typically moves a centre by 0.1 eV, or by 0.3 for an early metal's d and 0.7 for a metal's p."}, "notes": ["Our DFT code projects the states on free atoms' orbitals, made orthogonal by Löwdin's method, and our own script averages over energy, so counts and shares are approximate.", "A shell's centre is the mean energy of the middle 80% of its filled states, over all its element's atoms, and its marks are the means around their 10% and 90% points. Its count includes its share of the bonds, so a formally empty shell has one too.", "Energies are from the valence-band top, and states are counted down to −12 eV. A shell may have gaps between its marks, so its centre is a mean and needn't be a level. Weight in a distant band can pull a mark far out, and the centre too.", "The shares of the highest filled and the lowest empty state are means over any states that are degenerate with them. Those within 0.3 eV can differ, since a flatter band nearby can outweigh that state.", "The rest of the states lies in shells that aren't named, such as most elements' outer s, or in no orbital, as between the atoms. Most metals' empty p shells aren't projected on, so their neighbours' counts and shares take in part of that weight.", "The remaining notes are on the crystal's structure and ground state.", "r²SCAN can choose the wrong magnetic order, or give one to a crystal that really has none."], "caution": "Some of these results are doubtful; see the notes after them.", "values": {"filled_shells": {"Cu 3d": {"electrons_per_atom": 9.3, "centre_eV": -2.06, "lower_mark_eV": -4.4, "upper_mark_eV": -0.5}, "C 2p": {"electrons_per_atom": 2.3, "centre_eV": -5.96, "lower_mark_eV": -11.2, "upper_mark_eV": -1.5}, "O 2p": {"electrons_per_atom": 5.0, "centre_eV": -4.43, "lower_mark_eV": -7.8, "upper_mark_eV": -1.5}, "N 2p": {"electrons_per_atom": 3.2, "centre_eV": -4.43, "lower_mark_eV": -10.0, "upper_mark_eV": -1.5}, "H 1s": {"electrons_per_atom": 0.3, "centre_eV": -7.28, "lower_mark_eV": -8.1, "upper_mark_eV": -4.2}}, "shares_within_0.3_eV_of_the_valence_band_top_percent": {"Cu 3d": 50, "N 2p": 25, "O 2p": 11, "C 2p": 1, "the rest": 12}, "shares_within_0.3_eV_of_the_conduction_band_bottom_percent": {"Cu 3d": 60, "N 2p": 25, "C 2p": 1, "the rest": 14}, "shares_of_the_highest_filled_state_percent": {"Cu 3d": 48, "N 2p": 27, "O 2p": 13, "C 2p": 1, "the rest": 10}, "shares_of_the_lowest_empty_state_percent": {"Cu 3d": 60, "N 2p": 24, "C 2p": 1, "the rest": 15}}, "structure": {"cell": {"a": 11.21, "b": 7.67, "c": 8.682, "beta": 128.86}, "sites": [["Cu", "4c", 0.25, 0.25, 0], ["C", "8f", 0.0575, 0.068, 0.2359], ["O", "4e", 0, 0.6, 0.25], ["N", "8f", 0.0565, 0.1827, 0.1207], ["N", "8f", 0.1789, 0.0397, 0.8227], ["N", "8f", 0.1802, 0.1411, 0.1393], ["N", "8f", 0.2458, 0.4902, 0.7413], ["H", "8f", 0.0351, 0.4764, 0.6965]], "relaxed_in": "r²SCAN", "starting_structure": "a measured one from the Crystallography Open Database"}, "ground_state": {"method": "r²SCAN", "program": "our DFT code", "energy_above_hull_meV_per_atom": 340, "magnetic_order": "antiferromagnetic"}, "notes_on_the_results": {"notes": ["What a shell has below the lowest energy that is counted, as in the 2s bands of N, O and F, is left out, so its count can be short. That limit may run through a band here, so the marks and centres of C 2p may depend on it.", "The remaining notes are on the crystal's structure and ground state.", "Without a U, the gap in r²SCAN of a compound with moments on an open d shell can be several times too narrow."]}, "run_times": {"this_property": ["Our DFT code, r²SCAN single point with density of states (28 atoms, 5×5×5 k-mesh, 10×10×10 k-mesh for the density of states, spin-polarised): 3.6 min on 16 vCPUs (AMD EPYC)."]}}